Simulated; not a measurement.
{"formula": "BAs", "space_group": "F-43m", "property": "relaxed structure and ground state", "method": {"name": "vdW-DF3-opt2", "program": "VASP 6.6.1", "in_general": "The crystal is relaxed with density functional theory in VASP, a plane-wave PAW code, using vdW-DF3-opt2, a nonlocal van der Waals functional, with spin. DFT starts from a learned potential's guess (PET-MAD or PET-OMat) where that lies near the starting structure, and from the starting structure too where the guess goes far. A few collinear magnetic orders are tried wherever a moment survives, and the relaxation keeps the starting symmetry unless such an order lowers it. All this is at 0 K, for perfectly ordered crystals, without zero-point energy, spin–orbit coupling or a Hubbard U. VASP gives the energies, forces and stresses, and our own optimiser moves the atoms and the cell, with the stress corrected for the finite cutoff."}, "values": {"volume_Å3_per_atom": 13.73, "density_g_per_cm3": 5.18, "formation_energy_eV_per_atom": -0.033, "band_gap_eV": 1.21, "least_direct_gap_eV": 3.27, "magnetic_order": "none"}, "structure": {"cell": {"a": 4.79}, "sites": [["B", "4a", 0, 0, 0], ["As", "4c", 0.25, 0.25, 0.25]], "relaxed_in": "vdW-DF3-opt2", "starting_structure": "a measured one from the Crystallography Open Database", "before_relaxation": {"space_group": "F-43m", "cell": {"a": 4.777}, "sites": [["B", "4a", 0, 0, 0], ["As", "4c", 0.25, 0.25, 0.25]]}}, "measured": ["Measured at an unlisted temperature: a = 4.777 Å (Wyckoff, Crystal Structures, volume 1, 1963; COD 9008833). The relaxed volume is 0.8% larger."], "notes_on_the_results": {"notes": ["Relaxed BAs: space group F-43m, 2 atoms in the primitive cell, 13.73 Å³ per atom, 5.18 g/cm³", "Neighbours: B has 4 As at 2.07 Å. As has 4 B at 2.07 Å.", "Formation energy: −0.033 eV per atom, from α-rhombohedral B (space group R-3m) and grey As (space group R-3m).", "Magnetism: no moments survive from a start with parallel spins.", "Band gap (vdW-DF3-opt2): 1.21 eV, indirect, from Γ to a point near k = (0.78, 0, 0). The least direct gap is 3.27 eV, at Γ. Here k is in the reciprocal axes of the conventional cell."]}, "run_times": {"this_calculation": ["VASP, vdW-DF3-opt2 single point, 2 runs (2 atoms): 7 s (9×9×9 k-mesh) and 10 s (6×6×6 k-mesh, spin-polarised, light settings) on 16 vCPUs.", "The learned potential PET-OMat, finite-difference Hessian to precondition DFT's relaxation (2 atoms): 9 s on 4 vCPUs (AMD EPYC).", "VASP, vdW-DF3-opt2 relaxation (2 atoms, 6×6×6 k-mesh, 3 steps): 15 s on 16 vCPUs (AMD EPYC).", "VASP, vdW-DF3-opt2 single point with band energies (2 atoms, 7×7×7 k-mesh, bands at 81 k-points): 11 s on 16 vCPUs (Intel Xeon).", "Together these used 12 vCPU-minutes."]}}